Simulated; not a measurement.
{"formula": "GaF3", "space_group": "R-3c", "property": "relaxed structure and ground state", "method": {"name": "BEEF-vdW", "program": "VASP 6.6.1", "in_general": "The crystal is relaxed with density functional theory in VASP, a plane-wave PAW code, using BEEF-vdW, a nonlocal van der Waals functional that was trained on molecules, solids and surfaces, with spin. DFT starts from a learned potential's guess (PET-MAD or PET-OMat) where that lies near the starting structure, and from the starting structure too where the guess goes far. A few collinear magnetic orders are tried wherever a moment survives, and the relaxation keeps the starting symmetry unless such an order lowers it. All this is at 0 K, for perfectly ordered crystals, without zero-point energy, spin–orbit coupling or a Hubbard U. VASP gives the energies, forces and stresses, and our own optimiser moves the atoms and the cell, with the stress corrected for the finite cutoff."}, "structure": {"cell": {"a": 5.09, "c": 13.367}, "sites": [["Ga", "6b", 0, 0, 0], ["F", "18e", 0.386, 0, 0.25]], "relaxed_in": "BEEF-vdW", "starting_structure": "a measured one from the Crystallography Open Database", "before_relaxation": {"space_group": "R-3c", "cell": {"a": 5.012, "c": 12.99}, "sites": [["Ga", "6b", 0, 0, 0], ["F", "18e", 0.3924, 0, 0.25]]}}, "values": {"volume_Å3_per_atom": 12.49, "density_g_per_cm3": 4.21, "formation_energy_eV_per_atom": -2.672, "band_gap_eV": 4.67, "least_direct_gap_eV": 4.67, "magnetic_order": "none"}, "measured": ["Measured at an unlisted temperature: a = 5.012 Å and c = 12.990 Å (Zeitschrift für Kristallographie - New Crystal Structures 216, 18, 2001; COD 8100893). The relaxed volume is 6.1% larger. In the measured cell, the relaxed fractional coordinates put every atom within 0.04 Å of its measured place."], "notes_on_the_results": {"notes": ["Relaxed GaF₃: space group R-3c, 8 atoms in the primitive cell, 12.49 Å³ per atom, 4.21 g/cm³", "Neighbours: Ga has 6 F at 1.93 Å [GaF₆ octahedron]. F has 2 Ga at 1.93 Å (145° apart). The shortest Ga–Ga distance is 3.69 Å.", "Formation energy: −2.672 eV per atom, from α-Ga (space group Cmce) and F₂ molecules.", "Magnetism: no moments survive from a start with parallel spins.", "Band gap (BEEF-vdW): 4.67 eV, direct, at Γ. The valence bands are as high at a point near k = (0.13, 0.04, 0.08), to within 0.01 eV. Here k is in the reciprocal axes of the conventional cell."]}, "run_times": {"this_calculation": ["VASP, BEEF-vdW single point, 2 runs (8 atoms): 26 s (6×6×6 k-mesh) and 43 s (4×4×4 k-mesh, spin-polarised, light settings) on 16 vCPUs (AMD EPYC).", "The learned potential PET-OMat, finite-difference Hessian to precondition DFT's relaxation (8 atoms): 11 s on 4 vCPUs (AMD EPYC).", "VASP, BEEF-vdW relaxation (8 atoms, 4×4×4 k-mesh, 4 steps): 1.7 min on 16 vCPUs (AMD EPYC).", "VASP, BEEF-vdW single point with band energies (8 atoms, 108 k-points, bands at 80 k-points): 41 s on 16 vCPUs (AMD EPYC).", "Together these used 57 vCPU-minutes."]}}